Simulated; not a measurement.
{"formula": "CoNbO4", "space_group": "C2/m", "property": "point defect", "of": {"defect": "O vacancy", "site": ["O", "4i", 0.2635, 0, 0.6384]}, "method": {"name": "DD-RSH-CAM supercell at one k-point, with the atoms held where r²SCAN left them after a search in PBEsol, and corrected for its size", "program": "VASP 6.6.1, with our DFT code for the band gap and the permittivities, and pydefect 0.10.1 for the correction", "known_error": "Seven anion vacancies' levels were 0.2 eV from measured ones on average."}, "notes": ["The host's Co may turn high-spin beside a defect, which wasn't sought, so lower states may have been missed.", "The remaining notes are on the crystal's structure and ground state.", "The gap in r²SCAN is typically 20 to 30% too narrow, by our tests."], "caution": "Some of these results are doubtful; see the notes after them.", "values": {"stable_charges": null, "transition_levels": null}, "structure": {"cell": {"a": 12.076, "b": 3.794, "c": 6.447, "beta": 107.84}, "sites": [["Co", "4i", 0.2047, 0, 0.3278], ["Nb", "4i", 0.1048, 0, 0.7371], ["O", "4i", 0.0571, 0, 0.3623], ["O", "4i", 0.1438, 0, 0.0272], ["O", "4i", 0.2635, 0, 0.6384], ["O", "4i", 0.3582, 0, 0.3021]], "relaxed_in": "r²SCAN", "starting_structure": "a measured one from the Crystallography Open Database"}, "ground_state": {"method": "r²SCAN", "program": "our DFT code", "energy_above_hull_meV_per_atom": 38, "magnetic_order": "none"}, "notes_on_the_results": {"notes": ["Charges from +2 to 0 were calculated, in a supercell of 96 atoms whose images lie 10.0 Å apart. There, at one mean-value k-point, away from Γ, VASP relaxed seven defect structures with PBEsol, and then, with r²SCAN, the best at each charge that the defect held. A relaxation stops, often at its first step in the second functional, once it is predicted to gain under 4 meV more in the first or 8 meV in the second, and that gain is counted. One that runs out of steps may have up to 50 meV left. The size correction (after Kumagai and Oba) uses a static permittivity of 8.9 to 18.2 by axis. Of three sites it is on the one that is lowest at a charge of +2, by 0.25 and 1.02 eV in PBEsol. Its other charges were started only there, and on another site its levels may differ. Of the four sites that O has, only three were calculated.", "VASP then ran DD-RSH-CAM on two of the defect's structures and on the perfect cell, with the atoms held. Those are the states that were stable in r²SCAN or might become so, and the hybrid hasn't tested any other charge. The valence-band top is the perfect cell's highest level, moved by r²SCAN's step from its k-point to the true top, and the gap of 5.5 eV is DD-RSH-CAM's by our DFT code. DD-RSH-CAM's share of exact exchange falls from 100% at short range to 14% at long range, which is the inverse of the crystal's electronic permittivity, and is half way between at 0.4 Å. Where a band edge is made of d levels whose shell isn't full, DD-RSH-CAM's gap can be far too wide: by 1 to 3 eV in the monoxides from MnO to NiO (Liu et al., 2020, J. Phys.: Condens. Matter 32, 015502). In our tests it is 0.7 eV too wide in TiO₂, whose shell is empty, and in LiCoO₂, whose cobalt has no moment, it is 6.5 eV where HSE06 gives 4.2.", "Its levels in DD-RSH-CAM aren't settled, since not every run finished soundly.", "Counting from the valence-band top, the study from r²SCAN's energies, in HSE06's gap of 3.4 eV, has (+1/0) at 2.29 eV. That puts (+1/0) 1.07 eV below HSE06's conduction-band bottom.", "These further numbers aren't settled. DD-RSH-CAM has only a state at a charge of 0, and so no level.", "The remaining notes are on the crystal's structure and ground state.", "Learned potentials relaxed some other structures of this formula and put them higher, and DFT didn't calculate them, so one may still be lower."]}, "run_times": {"this_property": ["Our DFT code, r²SCAN DFPT permittivity and Born charges with their ground state (12 atoms, 160 k-points, further k-points of its own for the field's response): 84 s on 16 vCPUs (AMD EPYC).", "Our DFT code, RPA@r²SCAN dielectric matrix at one q-point with its ground state (12 atoms, 6 k-points, 1,262 empty bands, 150 eV screening cutoff): 23 s on 16 vCPUs (AMD EPYC).", "Our DFT code, DD-RSH-CAM single point (12 atoms, 135 k-points): 97 s on 16 vCPUs (AMD EPYC).", "Our DFT code, DD-RSH-CAM's screened stand-in single point with band energies (12 atoms, 135 k-points, bands at 4 k-points): 2.1 min on 16 vCPUs (AMD EPYC).", "Our DFT code, r²SCAN single point (12 atoms, 72 k-points): 6 s on 4 vCPUs (AMD EPYC).", "Our DFT code, HSE06 single point with band energies (12 atoms, 135 k-points, bands at 4 k-points): 2.2 min on 16 vCPUs (AMD EPYC).", "Our DFT code, r²SCAN single point with band energies (12 atoms, 128 k-points, bands at 4 k-points): 12 s on 4 vCPUs (AMD EPYC).", "Our DFT code, r²SCAN DFPT Γ-point phonons, permittivity and Born charges with their ground state (12 atoms, 160 k-points, further k-points of its own for the field's response): 1.7 min on 16 vCPUs (AMD EPYC).", "pydefect, finite-size charge corrections, 6 runs: 2 to 4 s each on 4 vCPUs, summing to 18 s.", "Its runs, timed or not, include those on the perfect crystal, and the semilocal search for the defect's structures."]}}